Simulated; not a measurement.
{"material": "amorphous Ti₃₀Nb₂₆Ta₂₄Hf₂₀ oxide", "nominal_atomic_percent": {"Hf": 6.15, "Nb": 8.0, "O": 69.23, "Ta": 7.38, "Ti": 9.23}, "how_its_cells_were_made": "The learned potential PET-MAD-S 1.6 cooled 6 melts of about 101 atoms (starting temperature 3000 to 4100 K) at 67 to 91 K/ps, with its pressure corrected to DFT's, to 45% of their starting temperature, and then to 300 K in a few ps. VASP, in r²SCAN+rVV10 without spin, then relaxed each glass's atoms and volume at 0 K. Springs kept the hot anions from pairing. So fast a quench leaves more disorder than a real glass has, and the composition may really crystallise or unmix.", "cell": "Number 1 of 6. One cell's values scatter about the glass's.", "atoms_in_the_cell": {"Hf": 6, "Nb": 8, "O": 70, "Ta": 8, "Ti": 9}, "structure": {"method": "A learned potential's quench, last relaxed in r²SCAN+rVV10 by our DFT code.", "cubic_cell_side_angstrom": 10.843, "positions_angstrom": {"Hf": [[1.18, 4.05, 3.64], [3.66, 1.37, 2.32], [2.44, 7.59, 9.41], [5.41, 3.86, 0.74], [0.42, 10.74, 5.87], [1.57, 7.33, 5.35]], "Nb": [[0.29, 4.91, 0.64], [2.7, 4.86, 7.11], [5.22, 1.77, 8.23], [6.07, 6.49, 8.89], [7.81, 10.14, 4.62], [9.23, 6.99, 5.29], [7.83, 9.09, 10.6], [0.62, 10.48, 0.6]], "O": [[0.43, 10.19, 7.91], [4.29, 5.2, 6.19], [4.36, 0.25, 0.81], [7.0, 2.49, 8.36], [5.71, 9.43, 5.21], [8.09, 2.22, 2.81], [2.76, 2.89, 3.63], [8.95, 9.49, 3.17], [9.42, 10.82, 5.27], [7.27, 2.99, 0.35], [6.58, 4.9, 9.97], [5.77, 7.95, 7.53], [3.34, 1.24, 8.89], [1.49, 9.34, 10.02], [10.71, 1.65, 6.95], [10.69, 8.52, 6.25], [10.67, 3.72, 1.96], [2.83, 7.53, 3.29], [6.49, 5.3, 7.48], [6.19, 3.57, 4.76], [7.73, 0.15, 0.48], [4.21, 5.46, 1.22], [2.23, 6.73, 7.39], [8.04, 5.55, 5.44], [5.79, 6.63, 4.31], [9.08, 4.06, 7.63], [9.55, 5.04, 9.89], [1.38, 1.11, 4.59], [3.93, 9.85, 3.05], [5.96, 9.21, 10.64], [4.47, 1.23, 4.32], [8.5, 6.83, 3.38], [10.15, 6.47, 1.17], [7.49, 7.41, 9.66], [1.16, 3.65, 10.35], [8.67, 9.6, 8.89], [6.67, 0.01, 3.17], [10.41, 3.56, 4.76], [0.71, 4.57, 7.9], [4.84, 2.78, 9.9], [1.36, 0.93, 10.18], [8.97, 7.12, 7.55], [6.67, 5.13, 1.9], [5.45, 10.81, 7.78], [9.78, 9.26, 0.45], [3.34, 8.25, 0.6], [10.29, 0.89, 1.33], [3.58, 8.22, 5.66], [9.31, 2.37, 10.16], [1.93, 5.45, 4.92], [0.76, 8.77, 1.86], [3.21, 2.8, 0.94], [1.46, 9.39, 4.62], [1.81, 6.26, 10.8], [1.6, 5.36, 2.18], [8.06, 8.47, 5.55], [5.4, 2.47, 2.24], [4.3, 6.7, 9.39], [7.88, 7.9, 1.3], [3.3, 9.21, 8.32], [0.22, 7.3, 8.96], [7.17, 1.03, 5.4], [2.5, 0.33, 6.68], [10.6, 5.95, 6.2], [10.74, 7.32, 3.96], [1.9, 3.25, 6.19], [5.51, 8.08, 2.36], [1.92, 0.12, 1.95], [4.4, 2.45, 6.74], [3.12, 4.11, 8.69]], "Ta": [[10.06, 8.64, 8.09], [9.74, 8.02, 2.2], [8.09, 3.63, 9.46], [10.62, 3.4, 6.58], [2.97, 1.75, 5.41], [8.57, 1.67, 1.03], [6.51, 1.83, 3.83], [6.15, 5.21, 5.58]], "Ti": [[2.9, 6.54, 1.51], [4.72, 9.37, 1.12], [4.77, 9.23, 6.96], [2.14, 10.68, 8.66], [4.71, 8.35, 4.15], [10.09, 5.71, 8.19], [2.13, 9.3, 3.0], [2.69, 2.67, 10.06], [6.85, 6.72, 2.52]]}}, "density": {"method": "The volume that VASP's r²SCAN+rVV10 gave after the learned potential's quench.", "known_error": "It was 4% from the measured density (root mean square) in 45 oxide glasses and dense films.", "g_per_cm3": 6.27}, "thermal_conductivity": {"method": "Calculated by the harmonic theory of Allen and Feldman, in r²SCAN+rVV10 without spin, by our plane-wave PAW DFT code. That relaxed the cell's atoms again at its volume, to 0.003 eV/Å, and found its force constants by perturbation theory, at 500 eV and Γ. They were interpolated to 4×4×4 wavevectors, with the long-ranged forces of the Born charges. A mode's diffusivity sums its couplings to the others by the heat flux, and we gave that sum's delta function a Gaussian's standard deviation of 1.1 meV, which is four spacings of the lower half of the modes. The modes have Bose–Einstein statistics, and the structure is frozen at every temperature. Anharmonicity, the long free paths of sound waves, any electrons' heat and a film's interfaces are left out.", "known_error": "It usually reads low, and it failed its check on films. For about 55 bulk oxide glasses at room temperature, it gave a median 0.8 of the measured value, and 0.65 to 1.1 for eight in ten. About a quarter of those were measured as diffusivities, which we multiplied by our own heat capacities. For 19 oxide and nitride films the median was 0.8 too, but that range was 0.5 to 1.6, and it predicted the changes between one laboratory's films no better than assuming none. In–Zn and In–Ga–Zn oxides read 0.45 to 0.75, and no oxide of Hf or Zr could be checked. Other temperatures are nearly unchecked, and the cold values can be much lower still, as Si₃N₄'s was at 100 K.", "at_300_k_w_per_m_k": 0.817, "along_x_y_and_z_at_300_k_w_per_m_k": [0.816, 0.811, 0.824], "by_temperature_w_per_m_k": {"100 K": 0.385, "150 K": 0.545, "200 K": 0.664, "250 K": 0.752, "300 K": 0.817, "400 K": 0.902, "500 K": 0.951, "600 K": 0.981}}, "dielectric_response": {"method": "Perturbation theory in r²SCAN+rVV10 by our DFT code, on a shifted 2×2×2 mesh, with the ions' part from the harmonic modes at Γ. One soft mode can dominate that part in a cell.", "known_error": "These weren't themselves checked against measurements. In 356 oxide cells both constants were a median 2% above those of a method in VASP, whose static constant erred by about 25% against measured oxides. That one was 1.6 to 1.8 times too high for five of nine films with much La or Zr, and only 0.4 to 0.6 of the four highest measured constants, those of Nb₂O₅, SrTa₂O₆, LaLuO₃ and a bismuth borate.", "electronic_dielectric_constant": 4.86, "static_dielectric_constant": 24.9, "mean_born_charges_e": {"Hf": 5.57, "Nb": 6.43, "O": -2.56, "Ta": 6.33, "Ti": 4.82}}, "run_times": ["r²SCAN+rVV10 relaxation, perturbation theory with a field and Allen–Feldman sums in our DFT code (101 atoms): 623 s on 16 vCPUs (AMD EPYC)."]}